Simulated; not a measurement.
{"formula": "La2RuZn2", "space_group": "C2/m", "property": "Mössbauer parameters", "of": {"nucleus": "99Ru"}, "method": {"name": "r²SCAN", "program": "dft", "known_error": "In our tests its isomer shifts missed 11 measured ones by 0.06 mm/s on average, of a range of 1.9."}, "notes": ["The parameters are for atoms at rest. Velocities are for the γ ray of 89.4 keV. The coupling is eQVzz, for the excited level's tabulated quadrupole moment Q of +231 mb (Stone, IAEA, INDC(NDS)-0833, 2021).", "The isomer shift is against Ru metal, from the density at the nucleus by a straight line that is fitted to the measured shifts of 11 sites. Four of those are complex ions, which we calculated in salts of our own choice. We haven't compared this nucleus's calculated couplings with measured ones."], "structure": {"cell": {"a": 11.207, "b": 3.953, "c": 11.311, "beta": 109.52}, "sites": [["La", "4i", 0.0057, 0, 0.345], ["La", "4i", 0.1968, 0, 0.1323], ["Ru", "4i", 0.3176, 0, 0.6945], ["Zn", "4i", 0.3095, 0, 0.4489], ["Zn", "4i", 0.4763, 0, 0.1065]], "relaxed_in": "r²SCAN", "starting_structure": "a calculated one from the Open Quantum Materials Database"}, "values": {"sites": {"Ru": {"isomer_shift_mm_per_s": -0.03, "quadrupole_coupling_mm_per_s": -0.84, "Vzz_1e21_V_per_m2": -10.9, "asymmetry": 0.19, "Vzz_axis": "towards a neighbouring Zn"}}}, "ground_state": {"method": "r²SCAN", "program": "dft", "energy_above_hull_meV_per_atom": 53, "magnetic_order": "none"}, "notes_on_the_results": {"notes": ["By Löwdin's projections, Ru's d orbitals hold 7.73 electrons, and dxy + dx²−y² − (dxz + dyz)/2 − dz² is +0.07, with z along the axis of Vzz. These counts move charge from anions to cations, so they compare only between sites with like neighbours, and to about 0.03 electron. A positive imbalance makes Vzz more positive, but uneven p orbitals, which aren't counted, often outweigh it.", "The remaining notes are on the crystal's structure and ground state.", "Another structure of this formula, one from Alexandria in space group C2/m too but with its atoms arranged differently, lies 5 meV per atom below the crystal."]}, "run_times": {"this_property": ["r²SCAN single point with electric field gradients, 2 runs (10 atoms): 54 s (1,800 k-points) and 60 s (864 k-points) on 16 vCPUs.", "r²SCAN single point (10 atoms, 432 k-points): 19 s on 16 vCPUs (AMD EPYC).", "Together these used 35 vCPU-minutes."]}}